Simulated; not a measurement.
{"formula": "CdIn6Br8", "space_group": "R-3", "property": "spin–orbit splittings at the band edges", "method": {"name": "r²SCAN with spin–orbit coupling", "program": "dft", "known_error": "In our tests on 11 semiconductors with no atom heavier than tellurium, r²SCAN's split-off energies were typically 5% under the measured ones (in Carrier and Wei, arXiv:cond-mat/0403409), while its gaps are usually too narrow, and its spin splittings have had only one test against measurement (Sakano et al., arXiv:1205.3005)."}, "notes": ["The bands, and so the gap, were made self-consistent with spin–orbit coupling, with no atom moved.", "The crystal has an inversion, which with time reversal keeps every level twofold, so no band's spins are split.", "Coordinates of k are in the reciprocal axes of the conventional cell.", "The remaining notes are on the crystal's structure and ground state.", "The gap of a halide in r²SCAN+rVV10 is typically 25 to 35% too narrow, by our tests."], "caution": "The crystal's structure or ground state is in some doubt; see the notes after the results.", "structure": {"cell": {"a": 9.751, "c": 18.349}, "sites": [["Cd", "3a", 0, 0, 0], ["In", "18f", 0.0145, 0.397, 0.9208], ["Br", "6c", 0, 0, 0.3006], ["Br", "18f", -0.0148, 0.2264, 0.0851]], "relaxed_in": "r²SCAN+rVV10", "starting_structure": "a calculated one from the Alexandria database"}, "values": {"r²SCAN_gap_without_the_coupling_eV": 2.4, "r²SCAN_gap_with_the_coupling_eV": 2.38, "valence_top_at": "near k = (0.67, −0.17, 0.08)", "conduction_bottom_at": "zone-boundary point k = (0, 0, 1.5)", "valence_spin_splitting_meV": 0, "valence_spin_splitting_coefficient_α_eV_Å": 0, "conduction_spin_splitting_meV": 0, "conduction_spin_splitting_coefficient_α_eV_Å": 0}, "ground_state": {"method": "r²SCAN+rVV10", "program": "dft", "energy_above_hull_meV_per_atom": 45, "magnetic_order": "none"}, "notes_on_the_results": {"notes": ["Without the coupling, neither edge is a threefold level that lies clear of the other bands, so no split-off energy is given.", "The remaining notes are on the crystal's structure and ground state.", "The crystal's relaxation moved far from the starting structure."]}, "run_times": {"this_property": ["r²SCAN single point, 2 runs (15 atoms): 11 s (3×3×3 k-mesh) and 11 s (80 k-points) on 4 vCPUs.", "r²SCAN single point with band energies, 3 runs (15 atoms, 3×3×3 k-mesh): from 11 s (bands at 44 k-points) to 12 s (bands at 45 k-points) on 16 vCPUs (Intel Xeon), summing to 35 s.", "r²SCAN+SOC single point with band energies (15 atoms, 3×3×3 k-mesh, with a search for the band edges over many further k-points): 36 s on 16 vCPUs (AMD EPYC).", "Together these used 20 vCPU-minutes."]}}